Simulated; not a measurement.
{"formula": "GdAt2Cl", "space_group": "C2/m", "property": "one free layer's structure and bands, and the energy to peel it off the crystal", "method": {"name": "r²SCAN+rVV10, with HSE06 for the gap that is marked so", "program": "dft", "known_error": "Layers with moments or a Hubbard U are all but untested against measurement, and in our tests of r²SCAN+rVV10 on others its exfoliation energies lay within the wide scatter of measurements for three crystals and 35% under the one measurement for a fourth, the gaps of 11 monolayers were on average a fifth narrower than tunnelling spectra give on a substrate (which itself narrows them), and the ionisation energies of three dichalcogenides were within 0.15 eV of the usual values on a substrate, so that with the narrow gaps their affinities came out 0.4 to 0.6 eV too large, while wide-gap BN's ionisation energy was 1.5 eV too small. Those tests were all without HSE06."}, "notes": ["Here k is in the reciprocal vectors of the layer's cell.", "The layer's other figures leave out spin–orbit coupling.", "The free layer keeps the order of spins that it has within the crystal, and no other was tried.", "The layer was relaxed with about 14 Å of vacuum between its images, keeping its symmetry, and wasn't tested for distortions or unstable vibrations. Its cell is converged to about 0.3% by its stress, with any steps made between relaxations in fixed cells.", "The space group and the ground state are the bulk crystal's, as are the sizes of the errors in the later notes, though their warnings about the method hold for the layer too.", "The remaining notes are on the crystal's structure and ground state.", "Nearly all the compounds of At from which the hull is built are copies of like elements' compounds, so a missing competing phase is likelier than usual.", "Spin–orbit coupling, left out unless a result names it, is strong in At. In our r²SCAN tests it raised four astatides' formation energies by 0.2 eV per At atom, lowered KAtF₄'s by as much, and narrowed the astatides' gaps by up to 0.9 eV.", "The gap in r²SCAN+rVV10 is typically 20 to 30% too narrow, by our tests.", "With spin–orbit coupling a gap in r²SCAN+rVV10 is usually too narrow, so it needn't be nearer the real one than the gap without.", "r²SCAN+rVV10 can choose the wrong magnetic order, or give one to a crystal that really has none."], "caution": "Some of these results are doubtful; see the notes after them.", "values": {"exfoliation_energy_meV_per_Å2": 9.4, "exfoliation_energy_meV_per_atom": 57, "exfoliation_energy_from_a_better_stacking_meV_per_Å2": 9.9, "layer_band_gap_eV": 2.41, "layer_gap_is_direct": true, "layer_valence_top_at": "k = (0.5, −0.5)", "layer_conduction_bottom_at": "k = (0.5, −0.5)", "layer_band_gap_hse06_eV": 3.66, "layer_band_gap_with_spin_orbit_eV": 1.78, "layer_ionisation_energy_eV": 6.42, "layer_electron_affinity_eV": 4.02, "layer_magnetic_order": "antiferromagnetic", "layer_thickness_between_outermost_nuclei_Å": 3.77, "layer_strain_when_freed_percent": {"least": 0.1, "greatest": 0.3}, "layer_spacing_in_the_crystal_Å": 7.09, "shortest_contact_between_layers_Å": 4.17}, "structure": {"free_layer": {"layer_group_in_its_standard_setting": "c2/m11", "cell": {"a": 7.405, "b": 7.405, "gamma": 117.43}, "columns": ["element", "x", "y", "height_Å", "moment_within_its_sphere_μB"], "atoms": [["Gd", 0.16, 0.8399, 0.0, -6.96], ["Gd", 0.8399, 0.16, 0.0, 6.96], ["At", 0.156, 0.4972, -1.883, 0.0], ["At", 0.4972, 0.156, -1.883, 0.0], ["At", 0.5028, 0.844, 1.883, 0.0], ["At", 0.844, 0.5028, 1.883, 0.0], ["Cl", 0.8689, 0.8689, -1.429, 0.0], ["Cl", 0.1311, 0.1312, 1.429, 0.0]], "relaxed_in": "r²SCAN+rVV10"}, "bulk_crystal": {"cell": {"a": 7.669, "b": 12.645, "c": 7.481, "beta": 108.51}, "sites": [["Gd", "4g", 0, 0.1597, 0], ["At", "8j", 0.2509, 0.1664, 0.7406], ["Cl", "4i", 0.1895, 0, 0.209]], "relaxed_in": "r²SCAN+rVV10", "starting_structure": "a guess, made by putting other elements into another crystal's structure, with its cell estimated from like compounds, by learned potentials and a fit to DFT's volumes"}}, "ground_state": {"method": "r²SCAN+rVV10", "program": "dft", "energy_above_hull_meV_per_atom": 45, "magnetic_order": "antiferromagnetic"}, "notes_on_the_results": {"notes": ["By an estimate from runs of rigid layers, the crystal would gain 0.5 meV/Å² by sliding its layers to another stacking.", "Where the edges lie is less sure than the gap, since other valleys may come close.", "In HSE06, by the DFT code, at the same positions and without spin–orbit coupling, the layer's gap is 3.66 eV. The crystal's gap in HSE06 is 3.20 eV.", "In the DFT code's r²SCAN+rVV10, the layer's gap is 1.78 eV with spin–orbit coupling and 2.41 eV without. The run with the coupling was started with the spins along the layer's normal.", "The shortest contact between the crystal's layers is At–At, which may be partly a chemical bond, unlike those in the van der Waals crystals of our tests."]}, "run_times": {"this_property": ["r²SCAN+rVV10 single point, 9 runs (8 atoms, spin-polarised): from 85 s to 2.8 min (both of those: 36 k-points) on 4 vCPUs (Intel Xeon), summing to 21 min.", "r²SCAN+rVV10 relaxation in a fixed cell, 4 runs (8 atoms, 9 k-points, spin-polarised, cell with vacuum): from 83 s (4 steps) to 1.9 min (7 steps) on 16 vCPUs (Intel Xeon), summing to 6.5 min.", "r²SCAN+rVV10 single point with band energies, 5 runs (8 atoms, 9 k-points, spin-polarised, cell with vacuum): from 83 s (bands at 11 k-points) to 3.2 min (bands at 59 k-points) on 16 vCPUs (Intel Xeon), summing to 11 min.", "HSE06 single point with band energies (8 atoms, 12 k-points, bands at 3 k-points, spin-polarised, cell with vacuum): 3.2 min on 32 vCPUs (Intel Xeon).", "HSE06 single point with band energies (8 atoms, 3×3×3 k-mesh, bands at 5 k-points, spin-polarised): 3.0 min on 16 vCPUs (Intel Xeon).", "r²SCAN+rVV10+SOC single point with band energies, 2 runs (8 atoms, 9 k-points, cell with vacuum): 4.4 min (bands at 11 k-points) and 63 min (with a search for the band edges over many further k-points) on 16 vCPUs (Intel Xeon).", "Together these used 26 vCPU-hours."]}}